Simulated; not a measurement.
{"formula": "SrCu2Ga2", "space_group": "I4/mmm", "property": "Bader charges", "method": {"name": "r²SCAN, with Bader's analysis of the density", "program": "our DFT code", "known_error": "In our tests on over 100 crystals, our DFT code's and VASP's mean charges of an element differed by 0.01 e in the median, and by about 0.3 e at most, in perchlorates, where our DFT code's match a calculation with all the electrons."}, "notes": ["A Bader charge is not an oxidation state: in a salt it's usually smaller, and in an alloy it also counts how the atoms share the space.", "Our own script averages the atoms' charges, and gives any maximum of the density on a bond between two like atoms of a non-metal or metalloid to those atoms.", "Electrons between the atoms, as in an electride, count as an atom's unless the density has a maximum there."], "caution": "The crystal's structure or ground state is in some doubt; see the notes after the results.", "structure": {"cell": {"a": 4.22, "c": 10.569}, "sites": [["Sr", "2a", 0, 0, 0], ["Cu", "4e", 0, 0, 0.3768], ["Ga", "4d", 0, 0.5, 0.25]], "relaxed_in": "r²SCAN", "starting_structure": "a calculated one from the Alexandria database"}, "values": {"mean_charges_e": {"Sr": 1.37, "Cu": -0.58, "Ga": -0.1}, "mean_basin_volumes_Å3": {"Sr": 18.4, "Cu": 18.9, "Ga": 18.9}}, "ground_state": {"method": "r²SCAN", "program": "our DFT code", "energy_above_hull_meV_per_atom": 87, "magnetic_order": "none"}, "notes_on_the_results": {"notes": ["The remaining notes are on the crystal's structure and ground state.", "Another structure of this formula, one built by analogy with a form of SrAu₂Ga₂, in space group P4/nmm, lies 35 meV per atom below the crystal."]}, "run_times": {"this_property": ["Our DFT code, r²SCAN single point with Bader charges (5 atoms, 972 k-points): 19 s on 4 vCPUs (Intel Xeon)."]}}